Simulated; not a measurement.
{"formula": "BaRh2Sn2", "space_group": "P2_1/c", "property": "Mössbauer parameters", "of": {"nucleus": "119Sn"}, "method": {"name": "r²SCAN", "program": "dft", "known_error": "In our tests its isomer shifts missed 27 measured ones by 0.12 mm/s on average, and its splittings were typically a quarter off, and too large for tin(II)."}, "notes": ["The parameters are for atoms at rest. Velocities are for the γ ray of 23.87 keV. The splitting has the sign of eQVzz, for the excited level's tabulated quadrupole moment Q of −132 mb (Stone, IAEA, INDC(NDS)-0833, 2021). A site's number counts its element's sites in the structure's order.", "The isomer shift is against CaSnO₃ or SnO₂, from the density at the nucleus by a straight line that is fitted to the measured shifts of 27 sites. How well it ranks similar crystals hasn't been tested.", "Spin–orbit coupling is left out, which can move the gradients at and beside Sn. In our tests it moved some heavy elements' by next to nothing, and Bi's in Bi₂Se₃ by over half.", "Where the asymmetry is near 1, the signs and Vzz's axis say little."], "structure": {"cell": {"a": 9.016, "b": 6.7, "c": 8.512, "beta": 96.54}, "sites": [["Ba", "4e", 0.2318, 0.1046, 0.4945], ["Rh", "4e", 0.1557, 0.662, 0.6627], ["Rh", "4e", 0.3651, 0.5979, 0.3953], ["Sn", "4e", 0.0716, 0.5821, 0.359], ["Sn", "4e", 0.4456, 0.6509, 0.6931]], "relaxed_in": "r²SCAN", "starting_structure": "a calculated one from the Open Quantum Materials Database"}, "values": {"sites": {"Sn1": {"isomer_shift_mm_per_s": 1.79, "quadrupole_splitting_mm_per_s": -1.54, "Vzz_1e21_V_per_m2": 16.4, "asymmetry": 0.94, "Vzz_axis": "at 86° to its shortest bond (to Rh)"}, "Sn2": {"isomer_shift_mm_per_s": 1.91, "quadrupole_splitting_mm_per_s": -2.3, "Vzz_1e21_V_per_m2": 26.5, "asymmetry": 0.53, "Vzz_axis": "at 80° to its shortest bond (to Rh)"}}, "mean_isomer_shift_mm_per_s": 1.85}, "ground_state": {"method": "r²SCAN", "program": "dft", "energy_above_hull_meV_per_atom": 6, "magnetic_order": "none"}, "notes_on_the_results": {"notes": ["By Löwdin's projections, Sn1's valence shell holds 1.35 s and 2.70 p electrons, of which the p orbital along the axis of Vzz holds 0.85 electrons, and the two across it 0.93 each on average; Sn2's valence shell holds 1.41 s and 2.66 p electrons, of which the p orbital along the axis of Vzz holds 0.77 electrons, and the two across it 0.94 each on average. These counts move charge from anions to cations, so they compare only between sites with like neighbours, and to about 0.03 electron. In our tests an imbalance of under 0.2 electron followed the gradient poorly. In a few test crystals an s electron was worth about +3.6 mm/s of shift, and a p electron −0.4.", "The remaining notes are on the crystal's structure and ground state.", "The crystal lies 6 meV per atom above another structure of this formula, one built by analogy with a form of BaRh₂Ge₂, in space group I4/mmm."]}, "run_times": {"this_property": ["r²SCAN single point with electric field gradients, 2 runs (20 atoms): 29 s (180 k-points) and 57 s (360 k-points) on 16 vCPUs (Intel Xeon).", "r²SCAN single point (20 atoms, 180 k-points): 62 s on 16 vCPUs (Intel Xeon).", "Together these used 39 vCPU-minutes."]}}